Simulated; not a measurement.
{"formula": "Sr14Sn3As12", "space_group": "R3", "property": "surface energy and band edges", "of": {"face": "(1 1 -2 0)", "terminations": ["Sr, with half a plane of As at 0.19 Å and 2 Sr at 0.94 Å beneath it as cut", "Sr, with half a plane of As at 0.68 Å and Sr at 1.00 Å beneath it as cut"]}, "method": {"name": "r²SCAN+rVV10 on a slab", "program": "dft"}, "notes": ["The cut isn't flat, but goes round some atoms.", "The cut breaks 18.4 Sr–As (3.11 to 3.57 Å) and 0.8 Sr–Sn (3.39 Å) bonds per nm², for the two new faces together.", "The slab's two sides differ, so its energy and stress are their means, and any pair of numbers is in the order of the terminations.", "The slab is bare and stoichiometric. A learned potential (PET-OMat) chose its cut.", "The values leave out spin–orbit coupling.", "The remaining notes are on the crystal's structure and ground state.", "The gap in r²SCAN+rVV10 is typically 20 to 30% too narrow, by our tests."], "caution": "Some of these results are doubtful; see the notes after them.", "structure": {"cell": {"a": 13.058, "c": 17.267}, "sites": [["Sr", "3a", 0, 0, 0], ["Sr", "3a", 0, 0, 0.2139], ["Sr", "9b", 0.0423, 0.4435, 0.8244], ["Sr", "9b", 0.046, 0.5951, 0.5825], ["Sr", "9b", 0.0476, 0.5972, 0.0881], ["Sr", "9b", 0.0721, 0.4771, 0.3423], ["Sn", "3a", 0, 0, 0.4011], ["Sn", "3a", 0, 0, 0.5653], ["Sn", "3a", 0, 0, 0.792], ["As", "9b", 0.1605, 0.7094, 0.768], ["As", "9b", 0.1671, 0.4629, 0.0086], ["As", "9b", 0.1694, 0.7205, 0.2627], ["As", "9b", 0.1705, 0.4564, 0.5278]], "relaxed_in": "r²SCAN+rVV10", "starting_structure": "a calculated one from the Materials Project", "slab": {"atoms": 87, "thickness_A": 19.6, "surface_cell": {"a": 9.49, "b": 13.76, "gamma": 85.9}}}, "values": {"mean_surface_energy_J_per_m2": null, "ionisation_energy_eV": null, "electron_affinity_eV": null}, "ground_state": {"method": "r²SCAN+rVV10", "program": "dft", "energy_above_hull_meV_per_atom": 0, "magnetic_order": "none"}, "notes_on_the_results": {"notes": ["As cut, the slab has an electric field inside, from a polar cut or from charge that passes between its sides, and it wasn't relaxed. Another termination of this face needn't have one. Such a field tilts a slab's levels, and makes its energy depend on its thickness. So its figures are unreliable, and none is given as a value."], "on_the_method": {"known_error": "None applies, since it gives no value."}}, "run_times": {"this_property": ["The learned potential PET-OMat, first guess at the structure, which DFT may not use (29 atoms): 10 s on 4 vCPUs (AMD EPYC).", "The learned potential PET-OMat, screening and relaxations of candidate slabs, 4 runs (at most 128 atoms): from 2.3 min (1 face) to 4.8 min (13 faces) on 16 vCPUs, summing to 14 min.", "r²SCAN+rVV10 single point, 28 runs: from 12 s (29 atoms, 3×3×3 k-mesh) to 8.3 min (87 atoms, 30 k-points, cell with vacuum) on 16 vCPUs (AMD EPYC), summing to 85 min.", "r²SCAN+rVV10 single point, 2 runs: 78 s (29 atoms, 36 k-points) and 2.8 min (58 atoms, 9 k-points, cell with vacuum) on 4 vCPUs (AMD EPYC).", "r²SCAN+rVV10 single point (174 atoms, 15 k-points, cell with vacuum): 10 min on 32 vCPUs (AMD EPYC).", "r²SCAN+rVV10 relaxation in a fixed cell, 5 runs (cell with vacuum): from 77 s (58 atoms, 4 k-points, 6 steps) to 7.0 min (87 atoms, 12 k-points, 7 steps) on 16 vCPUs, summing to 17 min.", "r²SCAN+rVV10 single point with band energies, 2 runs: 14 s (29 atoms, 3×3×3 k-mesh, bands at 1 k-point) and 4.0 min (87 atoms, 9 k-points, bands at 14 k-points, cell with vacuum) on 16 vCPUs (AMD EPYC).", "HSE06 single point with band energies (29 atoms, 3×3×3 k-mesh, bands at 3 k-points): 2.0 min on 32 vCPUs (AMD EPYC).", "HSE06 single point, 2 runs (58 atoms, cell with vacuum): 3.7 min (4 k-points) and 10 min (6 k-points) on 16 vCPUs (AMD EPYC).", "Together these used 42 vCPU-hours.", "These runs were for 8 cuts of its faces together."]}}